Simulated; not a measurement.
{"material": "CuPd(110) on LiTaO₃(10−10) (lithium niobate structure)", "family": "metal films on oxides and halides", "design": {"metal": "CuPd(110)", "substrate": "LiTaO3(10-10)"}, "interface": "CuPd(110) on LiTaO₃(10−10) (lithium niobate structure)", "metal_structure": "caesium chloride", "model": "A clean film on a clean face, at 0 K. It is strained to a common cell with at least six of its atoms to a layer, and never to a smaller one or a multiple of that, even where the two lattices match, so it usually meets the face at many different sites. The work of adhesion is the work to part them, or twice the metal's surface energy if that is less. The contact angle follows from it by the Young–Dupré equation.", "method": "r²SCAN+rVV10 with PAW at 450 eV, in the DFT code. The learned potential PET-MAD searched for the face's reconstruction and the film's placing, and DFT relaxed the lowest that it found, with the ceramic's lower half held and the film's outer layers rigid. There is no dipole correction. Each material's crystal and surface energy, and an insulator's band edges, were calculated once beforehand, and aren't among this design's timed runs.", "check_against_measurements": {"summary": "The work of adhesion was compared with published wetting, mostly read at second hand (Harding 1970, Ogino 1973, Li 1992, Gladkikh 2015, and others). Nearly all is of liquid drops, whose works were divided by 0.78, the median ratio of the liquids' measured tensions to the calculated surface energies. On 46 pairs, changes were 0.73 J/m² off, against 0.84 for predicting none, but changes of substrate alone were no better than predicting none, and Fe, Co and Ni on silica came out about 1 J/m² too low. So the least change is supported only for a change of metal. A single contact angle, fitted to all pairs, does better, at 0.60. Pairs that reacted in the laboratory were left out, though some are allowed here, such as Ti on MgO. The angle was not scored, and the height and the barrier are unchecked. Three pairs that were found later, on Y₂O₃ and BaTiO₃, were missed by 0.4 to 0.6 J/m², and leave those figures nearly as they are. Only 16 of the listed crystals were compared, so the rest are unchecked, as are films of Sb, Bi and compounds.", "properties": {"work of adhesion": {"bar": "missed, with an error in a change of 0.73 J/m² where at most 0.45 was allowed, and 73% of signs right where 80% were needed", "least_change_taken_as_resolved": "0.8 J/m²"}}, "failed": {"a work of adhesion's change between two substrates": "an error in a change of 0.68 J/m², against a bar of 0.45 and 0.60 for predicting no change"}}, "known_limit": "The work to part is the strained film's, while the metal's surface energy is the unstrained one. The contact angle, the cap on the work of adhesion and any interface energy therefore mix the two, and may be biased where the strain changes the film's area by over 5%, as it does in this cell. The size of that bias wasn't calculated.", "warnings": ["There is no Hubbard U, and no spin unless the metal is a magnet, so electrons that pass to the oxide's cations are poorly described.", "The film is perfectly ordered, and none of its elements is let gather at a face. Its contact angle is only formal."], "caution": "Some of these results are doubtful; see the notes after them.", "work_of_adhesion_J_per_m2": 1.17, "work_to_part_J_per_m2": 1.17, "work_to_part_before_sides_relax_J_per_m2": 1.8, "work_to_part_by_PET_MAD_J_per_m2": 0.71, "given_back_as_sides_relax_J_per_m2": {"film": 0.08, "ceramic": 0.56}, "contact_angle_degrees": 114, "metal_surface_energy_J_per_m2": 1.95, "ceramic_surface_energy_mean_of_both_faces_J_per_m2": 1.66, "first_layer_above_highest_ceramic_atom_angstrom": 1.97, "first_layer_to_nearest_ceramic_atom": {"Cu–O": {"least_angstrom": 1.92, "mean_angstrom": 2.43, "film_atoms": 6, "film_atoms_near_the_least": 3, "near_means_within_angstrom": 0.35}, "Cu–Li": {"least_angstrom": 2.68, "mean_angstrom": 3.37, "film_atoms": 6, "film_atoms_near_the_least": 3, "near_means_within_angstrom": 0.35}, "Cu–Ta": {"least_angstrom": 2.98, "mean_angstrom": 3.39, "film_atoms": 6, "film_atoms_near_the_least": 4, "near_means_within_angstrom": 0.35}, "Pd–O": {"least_angstrom": 2.12, "mean_angstrom": 2.8, "film_atoms": 6, "film_atoms_near_the_least": 2, "near_means_within_angstrom": 0.35}, "Pd–Li": {"least_angstrom": 2.67, "mean_angstrom": 3.24, "film_atoms": 6, "film_atoms_near_the_least": 3, "near_means_within_angstrom": 0.35}, "Pd–Ta": {"least_angstrom": 2.67, "mean_angstrom": 3.26, "film_atoms": 6, "film_atoms_near_the_least": 3, "near_means_within_angstrom": 0.35}}, "in_the_top_angstrom_of_a_cell_of_the_bare_face": "4 O and 2 Li", "area_angstrom2": 70.4, "film_principal_strains": [-0.0042, -0.0528], "angle_as_laid_between_film_shortest_in_plane_bond_and_face_shortest_repeat_degrees": 0.0, "k_mesh": [5, 2, 1], "electron_barrier_with_HSE06_edges_eV": 1.88, "ceramic_HSE06_gap_on_its_mesh_eV": 5.48, "barrier_range_over_the_middle_atoms_eV": 1.26, "barrier_definition": "The bulk's HSE06 conduction edge, lined up on the electrostatic potential at the slab's middle atoms, less the slab's r²SCAN+rVV10 Fermi level. The range is the span of those atoms' line-ups. That span is between single sites of a thin, relaxed slab, and isn't the mean's error. In 173 test designs the innermost atoms alone moved the mean by at most about 0.25 eV.", "bulk_HSE06_and_r2SCAN_edges_seconds_on_16_CPUs": 25, "crystals": ["LiTaO₃ is indexed in R3c, with a = 5.116 Å, c = 13.763 Å, as DFT relaxed it. It started from the Crystallography Open Database's entry 2101846, which PET-MAD relaxed first.", "CuPd is indexed in Pm-3m, with a = 2.966 Å, as DFT relaxed it. It started from the Crystallography Open Database's entry 9008813, which PET-MAD relaxed first."], "structure_relaxed_by_PET_MAD": {"cell_angstrom": [[-1.782, 4.795, 0.0], [-12.901, -4.795, 0.0], [0.0, 0.0, 28.09]], "elements": ["O", "O", "O", "O", "Li", "Li", "Ta", "Ta", "O", "O", "O", "O", "O", "O", "Li", "Li", "Ta", "Ta", "O", "O", "O", "O", "O", "O", "Li", "Li", "Ta", "Ta", "O", "O", "O", "O", "O", "O", "Li", "Li", "Ta", "Ta", "O", "O", "O", "O", "O", "O", "Li", "Li", "Ta", "Ta", "O", "O", "O", "O", "O", "O", "Li", "Li", "Ta", "Ta", "O", "O", "Pd", "Pd", "Pd", "Pd", "Pd", "Pd", "Cu", "Cu", "Cu", "Cu", "Cu", "Cu", "Pd", "Pd", "Pd", "Pd", "Pd", "Pd", "Cu", "Cu", "Cu", "Cu", "Cu", "Cu", "Pd", "Pd", "Pd", "Pd", "Pd", "Pd", "Cu", "Cu", "Cu", "Cu", "Cu", "Cu", "Pd", "Pd", "Pd", "Pd", "Pd", "Pd", "Cu", "Cu", "Cu", "Cu", "Cu", "Cu"], "positions_angstrom": [[-14.288, -0.324, 5.5], [-6.363, -1.895, 5.5], [-5.072, 1.772, 6.428], [-10.917, -2.257, 6.429], [-4.537, -1.643, 6.149], [-12.741, 0.679, 6.149], [-8.908, 1.935, 6.781], [-0.813, -0.092, 6.781], [-9.426, 0.166, 6.499], [-2.361, 0.91, 6.499], [-8.408, -1.944, 7.792], [-2.968, 3.173, 7.793], [-12.737, -3.861, 8.012], [-7.499, 1.798, 8.012], [-1.18, 2.362, 8.211], [-7.583, -0.162, 8.21], [-3.961, 1.321, 7.727], [-10.369, -1.19, 7.727], [-4.291, -0.567, 7.999], [-11.852, 0.025, 8.0], [-5.011, 1.967, 9.244], [-10.742, -2.364, 9.244], [-9.138, 0.026, 9.415], [-2.234, 1.204, 9.415], [-8.635, -3.21, 9.463], [-2.185, -0.812, 9.463], [-13.212, 0.546, 9.463], [-4.98, -1.851, 9.463], [-13.529, -1.327, 9.662], [-6.443, -0.639, 9.662], [-12.707, -3.646, 10.79], [-7.345, 1.652, 10.79], [-3.978, -0.836, 10.83], [-11.781, 0.422, 10.827], [-5.106, 0.783, 10.736], [-11.624, -1.548, 10.721], [-8.053, -0.25, 10.876], [-1.6, 2.118, 10.887], [-8.399, -2.134, 11.098], [-3.088, 3.315, 11.107], [-9.303, 0.338, 12.256], [-2.149, 0.858, 12.267], [-13.616, -1.504, 12.48], [-6.631, -0.561, 12.461], [-1.83, 4.871, 12.63], [-6.441, -2.482, 12.586], [-4.502, 3.76, 12.501], [-9.183, -3.404, 12.464], [-5.02, 1.793, 12.463], [-10.865, -2.25, 12.434], [-4.151, -0.632, 13.773], [-11.782, 0.172, 13.766], [-8.476, -2.328, 13.828], [-3.275, 3.426, 13.856], [-8.451, -0.387, 13.81], [-1.991, 1.984, 13.836], [-12.172, -1.783, 13.652], [-5.736, 0.569, 13.657], [-12.93, -3.447, 14.122], [-7.398, 1.385, 14.092], [-4.897, 1.297, 16.167], [-16.167, -1.36, 16.045], [-6.65, -0.718, 16.136], [-11.106, -1.793, 16.163], [-9.382, 0.202, 16.242], [-12.752, -3.918, 16.174], [-7.438, 1.784, 15.967], [-5.824, 3.726, 15.964], [-8.578, -2.309, 15.776], [-13.646, -1.511, 16.24], [-11.98, 0.565, 15.906], [-15.293, -3.755, 16.289], [-6.411, 2.183, 18.296], [-3.08, -0.286, 18.327], [-7.966, -0.245, 18.435], [-12.86, -0.238, 18.297], [-9.46, -2.738, 18.198], [-14.38, -2.693, 18.399], [-5.506, -0.21, 18.317], [-3.912, 2.165, 18.33], [-8.832, 2.175, 18.043], [-11.944, -2.66, 18.371], [-10.435, -0.373, 18.384], [-15.312, -0.322, 18.282], [-4.728, 0.928, 20.493], [-16.073, -1.47, 20.493], [-6.284, -1.47, 20.493], [-11.179, -1.47, 20.493], [-9.622, 0.928, 20.493], [-12.735, -3.867, 20.493], [-7.175, 0.928, 20.493], [-5.619, 3.326, 20.493], [-8.731, -1.47, 20.493], [-13.626, -1.47, 20.493], [-12.07, 0.928, 20.493], [-15.182, -3.867, 20.493], [-6.397, 2.127, 22.59], [-3.059, -0.271, 22.59], [-7.953, -0.271, 22.59], [-12.848, -0.271, 22.59], [-9.509, -2.668, 22.59], [-14.404, -2.668, 22.59], [-5.506, -0.271, 22.59], [-3.95, 2.127, 22.59], [-8.844, 2.127, 22.59], [-11.956, -2.668, 22.59], [-10.4, -0.271, 22.59], [-15.295, -0.271, 22.59]]}, "structure_relaxed_by_DFT": {"cell_angstrom": [[-1.782, 4.795, 0.0], [-12.901, -4.795, 0.0], [0.0, 0.0, 28.09]], "elements": ["O", "O", "O", "O", "Li", "Li", "Ta", "Ta", "O", "O", "O", "O", "O", "O", "Li", "Li", "Ta", "Ta", "O", "O", "O", "O", "O", "O", "Li", "Li", "Ta", "Ta", "O", "O", "O", "O", "O", "O", "Li", "Li", "Ta", "Ta", "O", "O", "O", "O", "O", "O", "Li", "Li", "Ta", "Ta", "O", "O", "O", "O", "O", "O", "Li", "Li", "Ta", "Ta", "O", "O", "Pd", "Pd", "Pd", "Pd", "Pd", "Pd", "Cu", "Cu", "Cu", "Cu", "Cu", "Cu", "Pd", "Pd", "Pd", "Pd", "Pd", "Pd", "Cu", "Cu", "Cu", "Cu", "Cu", "Cu", "Pd", "Pd", "Pd", "Pd", "Pd", "Pd", "Cu", "Cu", "Cu", "Cu", "Cu", "Cu", "Pd", "Pd", "Pd", "Pd", "Pd", "Pd", "Cu", "Cu", "Cu", "Cu", "Cu", "Cu"], "positions_angstrom": [[-14.288, -0.324, 5.5], [-6.363, -1.895, 5.5], [-5.072, 1.772, 6.428], [-10.917, -2.257, 6.429], [-4.537, -1.643, 6.149], [-12.741, 0.679, 6.149], [-8.908, 1.935, 6.781], [-0.813, -0.092, 6.781], [-9.426, 0.166, 6.499], [-2.361, 0.91, 6.499], [-8.408, -1.944, 7.792], [-2.968, 3.173, 7.793], [-12.737, -3.861, 8.012], [-7.499, 1.798, 8.012], [-1.18, 2.362, 8.211], [-7.583, -0.162, 8.21], [-3.961, 1.321, 7.727], [-10.369, -1.19, 7.727], [-4.291, -0.567, 7.999], [-11.852, 0.025, 8.0], [-5.011, 1.967, 9.244], [-10.742, -2.364, 9.244], [-9.138, 0.026, 9.415], [-2.234, 1.204, 9.415], [-8.635, -3.21, 9.463], [-2.185, -0.812, 9.463], [-13.212, 0.546, 9.463], [-4.98, -1.851, 9.463], [-13.529, -1.327, 9.662], [-6.443, -0.639, 9.662], [-12.703, -3.635, 10.778], [-7.334, 1.65, 10.782], [-3.974, -0.824, 10.812], [-11.77, 0.42, 10.81], [-5.081, 0.795, 10.743], [-11.603, -1.54, 10.719], [-8.047, -0.255, 10.876], [-1.601, 2.125, 10.887], [-8.391, -2.141, 11.076], [-3.088, 3.324, 11.084], [-9.303, 0.332, 12.244], [-2.155, 0.865, 12.254], [-13.622, -1.507, 12.47], [-6.647, -0.557, 12.467], [-1.874, 4.828, 12.684], [-6.476, -2.47, 12.629], [-4.507, 3.756, 12.487], [-9.182, -3.402, 12.454], [-5.001, 1.799, 12.463], [-10.841, -2.236, 12.421], [-4.161, -0.64, 13.729], [-11.798, 0.178, 13.734], [-8.43, -2.325, 13.784], [-3.23, 3.473, 13.805], [-8.417, -0.395, 13.77], [-1.977, 2.005, 13.801], [-12.161, -1.785, 13.633], [-5.736, 0.579, 13.662], [-12.917, -3.444, 14.08], [-7.392, 1.406, 14.061], [-4.91, 1.266, 16.115], [-16.176, -1.395, 16.004], [-6.683, -0.748, 16.055], [-11.122, -1.808, 16.094], [-9.415, 0.219, 16.164], [-12.779, -3.933, 16.137], [-7.443, 1.754, 15.95], [-5.848, 3.689, 15.966], [-8.624, -2.298, 15.729], [-13.649, -1.522, 16.201], [-12.005, 0.553, 15.888], [-15.315, -3.798, 16.241], [-6.415, 2.154, 18.257], [-3.103, -0.287, 18.274], [-7.991, -0.244, 18.367], [-12.867, -0.262, 18.246], [-9.463, -2.774, 18.133], [-14.387, -2.707, 18.325], [-5.532, -0.256, 18.242], [-3.925, 2.169, 18.265], [-8.841, 2.184, 17.998], [-11.95, -2.686, 18.312], [-10.442, -0.407, 18.312], [-15.327, -0.336, 18.235], [-4.748, 0.915, 20.42], [-16.092, -1.482, 20.42], [-6.304, -1.482, 20.42], [-11.198, -1.482, 20.42], [-9.642, 0.915, 20.42], [-12.754, -3.88, 20.42], [-7.195, 0.915, 20.42], [-5.639, 3.313, 20.42], [-8.751, -1.482, 20.42], [-13.645, -1.482, 20.42], [-12.089, 0.915, 20.42], [-15.201, -3.88, 20.42], [-6.417, 2.114, 22.517], [-3.078, -0.284, 22.517], [-7.973, -0.284, 22.517], [-12.867, -0.284, 22.517], [-9.529, -2.681, 22.517], [-14.423, -2.681, 22.517], [-5.526, -0.284, 22.518], [-3.97, 2.114, 22.518], [-8.864, 2.114, 22.518], [-11.976, -2.681, 22.518], [-10.42, -0.284, 22.518], [-15.314, -0.284, 22.518]]}, "notes_on_the_results": {"warnings": ["The first layer's atoms have moved sideways against one another by 0.5 Å in rms, so that layer has turned or rearranged under the rest of the film, and the results are for that structure. In PET-MAD this placing takes 0.71 J/m² to part, against a median of 0.64 for all 16."]}, "run_times": ["search of a film's placings with PET-MAD (108 atoms): 177 s on 16 vCPUs (AMD EPYC).", "r²SCAN+rVV10 relaxation of a slab, 5 runs (48 to 108 atoms): 40 to 491 s each on 16 vCPUs (AMD EPYC, Intel Xeon).", "r²SCAN+rVV10 levels of a slab (108 atoms): 104 s on 16 vCPUs (Intel Xeon)."]}